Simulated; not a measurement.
{"formula": "YNbRh2Bi2", "space_group": "Pmn2_1", "property": "lattice thermal conductivity", "of": {"temperature_K": 600}, "method": {"name": "the phonons' Boltzmann equation with three-phonon, four-phonon and isotope scattering, and wave-like tunnelling between branches, on forces from r²SCAN", "program": "The DFT code, phono3py 4.13 and FourPhonon 1.3, with our own scripts for the force constants", "known_error": "In our test of r²SCAN near 300 K on 44 crystals that are bonded in three dimensions, it lay typically 13% above single crystals' measured values and 50% above polycrystals', and one in ten was off by a factor of 2."}, "notes": ["The crystal is taken as perfectly ordered, and any mixing of its elements on one kind of site, as in a solid solution, would usually lower the conductivity, and greatly if their masses differ widely.", "The conductivity is a mean over directions, for the perfect lattice as it is at 0 K, whether or not that survives to this temperature.", "The force constants were fitted to the forces in 118 randomly displaced supercells, with Born charges found by perturbation theory with r²SCAN.", "The strongest bonds set the cubic forces' share, which says little of a loosely held atom.", "The carriers' medians are weighted by the heat that each mode carries, and that of the free path needn't be the product of the other two. These medians follow whichever modes still carry the heat, so more scattering can raise them.", "Branches are counted from the lowest at each wavevector.", "The phonons' mesh has 819 wavevectors, and a listed mode's share of the heat is that of all its equivalent wavevectors together. The modes nearest Γ also stand for the longer waves that the mesh misses, so their shares, and those of the lowest frequencies, depend on the mesh.", "Tunnelling between branches is in the conductivity, and is left out of the shares of the heat and of the medians.", "An element's sites are numbered in the order in which the structure lists them.", "Wavevectors q are in the reciprocal axes of the conventional cell.", "The vibrations are calculated without spin–orbit coupling, which can shift them with such heavy atoms."], "caution": "The crystal's structure or ground state is in some doubt; see the notes after the results.", "values": {"conductivity_W_per_m_K": 2.9, "conductivity_by_axis_W_per_m_K": {"a": 3.1, "b": 2.5, "c": 3.1}, "isotopically_pure_conductivity_W_per_m_K": 2.9, "conductivity_in_100_nm_grains_W_per_m_K": 2.0, "conductivity_by_axis_within_one_100_nm_grain_W_per_m_K": {"a": 2.2, "b": 1.7, "c": 2.2}, "frequency_below_which_heat_is_carried_in_100_nm_grains_cm-1": {"50%": 53, "90%": 95}, "percent_of_heat_by_the_lowest_three_branches_in_100_nm_grains": 69, "lattice_thermal_diffusivity_mm2_per_s": 1.6, "isochoric_heat_capacity_MJ_per_m3_K": 1.83, "heat_carriers": {"median_free_path_nm": 29, "median_speed_km_per_s": 2.1, "median_lifetime_ps": 12, "percent_of_heat_capacity_that_carries_half_the_heat": 1.1}, "frequency_below_which_heat_is_carried_cm-1": {"50%": 44, "90%": 85}, "percent_of_heat_by_frequency_cm-1": {"0 to 40": 43, "40 to 60": 29, "60 to 80": 16, "80 to 100": 5, "100 to 120": 1, "over 120": 5}, "percent_of_heat_by_branch": {"1": 24, "2": 26, "3": 26, "4": 5, "5": 4, "6": 2, "7 to 36": 12}, "modes_that_carry_the_most_heat": [{"branch": 3, "at": "q = (1/13, 1/7, 1/9)", "equivalent_wavevectors": 8, "frequency_cm-1": 40, "speed_km_per_s": 4.0, "lifetime_ps": 20, "percent_of_heat": 2.5}, {"branch": 3, "at": "q = (1/13, 0, 1/9)", "equivalent_wavevectors": 4, "frequency_cm-1": 34, "speed_km_per_s": 4.1, "lifetime_ps": 31, "percent_of_heat": 2.3}, {"branch": 3, "at": "q = (1/13, 0, 0)", "equivalent_wavevectors": 2, "frequency_cm-1": 24, "speed_km_per_s": 4.2, "lifetime_ps": 48, "percent_of_heat": 2.2}, {"branch": 3, "at": "q = (0, 0, 1/9)", "equivalent_wavevectors": 2, "frequency_cm-1": 25, "speed_km_per_s": 4.3, "lifetime_ps": 42, "percent_of_heat": 2.1}, {"branch": 3, "at": "q = (1/13, 1/7, 0)", "equivalent_wavevectors": 4, "frequency_cm-1": 33, "speed_km_per_s": 4.2, "lifetime_ps": 26, "percent_of_heat": 2.0}, {"branch": 3, "at": "q = (0, 1/7, 0)", "equivalent_wavevectors": 2, "frequency_cm-1": 22, "speed_km_per_s": 4.2, "lifetime_ps": 47, "percent_of_heat": 1.9}, {"branch": 3, "at": "q = (0, 1/7, 1/9)", "equivalent_wavevectors": 4, "frequency_cm-1": 33, "speed_km_per_s": 4.1, "lifetime_ps": 24, "percent_of_heat": 1.8}, {"branch": 1, "at": "q = (1/13, 1/7, 1/9)", "equivalent_wavevectors": 8, "frequency_cm-1": 21, "speed_km_per_s": 2.2, "lifetime_ps": 37, "percent_of_heat": 1.4}], "heat_capacity_weighted_anharmonic_linewidth_percent_of_frequency": 1.5, "cubic_forces_at_classical_thermal_displacements_percent_of_harmonic": 21, "four_phonon_percent_of_heat_carrying_phonons_scattering": 7, "tunnelling_percent_of_conductivity": 5}, "structure": {"cell": {"a": 4.57, "b": 9.1, "c": 6.447}, "sites": [["Y", "2a", 0, 0.1251, 0], ["Nb", "2a", 0, 0.6208, 0.0246], ["Rh", "2a", 0, 0.3917, 0.2824], ["Rh", "2a", 0, 0.8485, 0.237], ["Bi", "2a", 0, 0.1264, 0.4957], ["Bi", "2a", 0, 0.6258, 0.535]], "relaxed_in": "r²SCAN", "starting_structure": "a calculated one from the Open Quantum Materials Database"}, "ground_state": {"method": "r²SCAN", "program": "dft", "energy_above_hull_meV_per_atom": 0, "magnetic_order": "none"}, "notes_on_the_results": {"notes": ["The conductivity would be 7% higher without four-phonon scattering, and unchanged in the relaxation-time approximation.", "Our own correction for the longest sound waves, which phono3py's mesh samples poorly, gives 11% of the conductivity.", "The grains' walls are taken to scatter every phonon. The conductivity in grains includes 0.14 W/(m K) of tunnelling, which was calculated again with the walls' scattering added to the modes' widths. The values by axis within one grain include tunnelling.", "Tunnelling isn't calculated again for the mean values without four-phonon scattering and with one isotope of each element, but is held at 0.14 W/(m K).", "By the fitted force constants, the lowest optical mode at Γ is 65 cm⁻¹, moving the atoms mostly along c, with 63% of its kinetic energy on Bi (54% on Bi1), 18% on Y and 16% on Rh (11% on Rh2); and the lowest mode of the waves that double the cell, at q = (0, 1/2, 0), is 37 cm⁻¹, moving the atoms mostly along c, with 54% of its kinetic energy on Bi (39% on Bi2 and 15% on Bi1), 26% on Rh (20% on Rh1) and 15% on Nb. Under 40 cm⁻¹ the fit can be off by tens of cm⁻¹, and can hide a weak instability. A mode can be low because its atoms are heavy, so these shares needn't show which atom is held most loosely.", "A separate calculation of its harmonic spectrum, by frozen waves, found no imaginary mode at its own wavevectors.", "The remaining notes are on the crystal's structure and ground state.", "Spin–orbit coupling narrows the gap in r²SCAN little, if at all. In our tests on such compounds of Pb, Bi or Po, that gap was typically 20 to 30% narrower than HSE06's, which may itself be too wide."]}, "run_times": {"this_property": ["Drawing of randomly displaced supercells: 2 s on 4 vCPUs (AMD EPYC).", "r²SCAN single point, 100 runs: from 9 s (60 atoms, 4 k-points) to 77 s (60 atoms, 12 k-points) on 16 vCPUs, summing to 35 min.", "r²SCAN single point, 22 runs (36 atoms): from 34 s (2×2×2 k-mesh) to 58 s (8 k-points) on 4 vCPUs (Intel Xeon), summing to 16 min.", "r²SCAN DFPT permittivity and Born charges with their ground state (12 atoms, 96 k-points, further k-points of its own for the field's response): 2.2 min on 16 vCPUs (Intel Xeon).", "phono3py and FourPhonon, phonon Boltzmann transport with three-phonon scattering and randomly sampled four-phonon processes, after a fit of force constants to given forces (12 atoms, 819 three-phonon q-points): 3.6 min on 16 vCPUs (AMD EPYC).", "Together these used 12 vCPU-hours."]}}